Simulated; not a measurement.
{"formula": "PbSe", "space_group": "Fm-3m", "property": "a dopant's or impurity's charge states, levels and formation energy", "of": {"defect": "I on Se's site"}, "series": ["Guests on Se's site in PbSe (Fm-3m)", "I on Se's site in different crystals"], "results": {"r²SCAN+rVV10": {"method": {"name": "r²SCAN+rVV10 supercell at one k-point, searched from several starting structures in PBEsol, corrected for its size, and set against HSE06's band edges, with the energies of the states that are stable or nearly so from a larger supercell of 128 atoms at four k-points", "program": "VASP 6.6.1 for the supercells and the alignment of the band edges, and our DFT code for the host's permittivities, gap in HSE06 and competing phases, with our own scripts for the search, the relaxations and the size correction", "known_error": "As it's run here, 16 levels of single donors were 0.12 eV from measured ones on average, or 39% of their mean depth. It gave no value for 4 more, which may be the harder ones. For impurities of all sorts it missed our pass mark in Ge, since it lacked over a fifth of the levels and it often mistook the change from one guest to another: 29 levels were 24% of the gap off on average, and mostly too high. The tests of the method as it's run here weren't blind: the calculation, and our rules for which values count, were refined after results on those cases had been seen, though nothing was fitted to them. With earlier builds and no larger supercell, a blind test missed our pass mark on 20 donors, whose depths were 0.15 eV from measured ones on average (75% of the mean depth). Formation energies were checked only for 8 interstitial 3d metals in Si, and were 0.43 eV (16%) from measured ones on average, and mostly too low.", "formation_energies": "They are VASP's, all lowered by 0.02 eV, which is our DFT code's difference from it on single points at a charge of +1, each with its own elements. That is because VASP's PAW files here are lighter."}, "values": {"host_band_gap_in_HSE06_eV": 0.72, "stable_charges": [1, 0], "further_charges_may_be_stable": true, "transition_levels": [{"charges": "+1/0", "rests_on": "a hydrogen-like model with r²SCAN's band mass", "above_valence_band_eV": 0.72, "below_conduction_band_eV": 0.0, "kind": "shallow donor"}], "formation_energy_with_fermi_level_at_valence_band_top_eV": {"+1": -0.29, "0": 0.43}, "formation_energy_with_fermi_level_in_mid_gap_eV": 0.07, "growth_for_these_energies": {"favours_the_defect": "most", "chemical_potentials_from_elements_at_0_K_eV": {"I": -1.09, "Se": -1.33}, "in_equilibrium_with": ["elemental Pb", "solid PbI₂ from the Materials Project"]}}, "bader_charges": {"method": "Bader's partition of r²SCAN+rVV10's density in our DFT code, on VASP's structures and spins, in units of e. They are usually much smaller than formal charges.", "by_the_cell's_charge": {"+1": {"guest": -0.53, "atom_that_it_replaces": -0.96, "nearest_neighbours": [{"element": "Pb", "count": 6, "mean_charge": 0.96, "in_the_perfect_crystal": 0.96}]}}}, "second_code": {"method": "Our DFT code repeated the stable states in r²SCAN+rVV10 as single points on VASP's structures and spins, with its own PAW files and its own energies of the elements. It then searched each for a lower electronic state, with the spin free and the atoms held. The structures, the band edges, any change in a larger supercell and any hydrogen-like estimate are taken from the first calculation, so those aren't checked.", "formation_energy_from_the_elements_in_mid_gap": {"VASP_eV": 0.33, "dft_eV": 0.31, "difference_as_percent": -6.1}, "search_by_charge": {"+1": "It found no state more than 0.05 eV lower."}}}, "HSE06": {"method": {"name": "HSE06 supercell at one k-point, with the atoms relaxed from where r²SCAN+rVV10 left them after a search in PBEsol, and corrected for its size, with r²SCAN+rVV10's changes of energy in a larger supercell of 128 atoms at four k-points", "program": "Our DFT code, after the semilocal runs in VASP 6.6.1, with our own scripts for the search, the relaxations and the size correction", "known_error": "As it's run here, 19 levels of single donors were 0.10 eV from measured ones on average, or 32% of their mean depth. It gave no value for 1 more, which may be the harder ones. For impurities of all sorts it missed our pass mark in Ge, since it lacked over a fifth of the levels and it often mistook the change from one guest to another: 30 levels were 24% of the gap off on average, and mostly too high. The tests of the method as it's run here weren't blind: the calculation, and our rules for which values count, were refined after results on those cases had been seen, though nothing was fitted to them. With an earlier build of VASP, no larger supercell and the atoms held, a blind test missed our pass mark on 20 donors, whose depths were 0.13 eV from measured ones on average (59% of the mean depth)."}, "values": {"host_band_gap_eV": 0.72, "stable_charges": [1, 0], "further_charges_may_be_stable": true, "transition_levels": [{"charges": "+1/0", "rests_on": "a hydrogen-like model with r²SCAN's band mass", "above_valence_band_eV": 0.72, "below_conduction_band_eV": 0.0, "kind": "shallow donor"}]}}, "DD-RSH-CAM": {"method": {"name": "DD-RSH-CAM supercell at one k-point, with the atoms relaxed from where r²SCAN+rVV10 left them after a search in PBEsol, and corrected for its size, with r²SCAN+rVV10's changes of energy in a larger supercell of 128 atoms at four k-points", "program": "Our DFT code, after the semilocal runs in VASP 6.6.1, with our own scripts for the search, the relaxations and the size correction", "known_error": "As it's run here, 20 levels of single donors were 0.15 eV from measured ones on average, or 50% of their mean depth, and mostly too deep. For impurities of all sorts it missed our pass mark in Ge, since it lacked over a fifth of the levels and it often mistook the change from one guest to another: 30 levels were 23% of the gap off on average, and mostly too high. The tests of the method as it's run here weren't blind: the calculation, and our rules for which values count, were refined after results on those cases had been seen, though nothing was fitted to them. With an earlier build of VASP, no larger supercell and the atoms held, a blind test missed our pass mark on 17 donors, whose depths were 0.19 eV from measured ones on average (79% of the mean depth)."}, "values": {"host_band_gap_eV": 0.54, "stable_charges": [1, 0], "further_charges_may_be_stable": true, "transition_levels": [{"charges": "+1/0", "rests_on": "a hydrogen-like model with r²SCAN's band mass", "above_valence_band_eV": 0.54, "below_conduction_band_eV": 0.0, "kind": "shallow donor"}]}}}, "agreement": "The functionals r²SCAN+rVV10, HSE06 and DD-RSH-CAM agree that this defect can turn positive (a donor level), and that it is stable at a charge of +1 and 0. A level counts here however deep it is, and needn't dope the crystal. Further charges may be stable in each. The one level that can be compared is (+1/0): r²SCAN+rVV10, HSE06 and DD-RSH-CAM make it shallow by the same hydrogen-like model, and differ by under 1% of the gap. These results aren't independent: the hybrids start from r²SCAN+rVV10's structures and spins, or from each other's, and try no other charge, and r²SCAN+rVV10 takes HSE06's band edges.", "formation_energy_from_the_elements_in_mid_gap": {"about": "The guest comes from its element at 0 K, and any atom that it replaces returns to its own, so no compound limits their chemical potentials. The Fermi level is in the middle of HSE06's gap, and each method has its own lowest charge there. The elements have r²SCAN's structures and magnetic orders in each method, but for weak moments and moves worth under 0.05 eV, and any change that r²SCAN found in a larger supercell is added in each. Unless it's noted otherwise, the r²SCAN and rev-vdW-DF2 values are VASP's, shifted by our DFT code's difference from it on single points in r²SCAN. The HSE06 value comes from the same code and supercells as its levels, with no dispersion forces. The rev-vdW-DF2 value comes from single points in VASP on r²SCAN's structures and spins, at each charge within 0.5 eV of the lowest in r²SCAN. HSE06's and rev-vdW-DF2's formation energies haven't been checked against measurements.", "r²SCAN+rVV10": {"program": "VASP, shifted towards our DFT code", "charge": 1, "energy_eV": 0.31}, "HSE06": {"program": "our DFT code", "charge": 1, "energy_eV": 0.29, "by_charge_with_fermi_level_at_valence_band_top_eV": {"+1": -0.07}}, "rev-vdW-DF2": {"program": "VASP, shifted towards our DFT code", "charge": 1, "energy_eV": 0.33}, "agreement": {"on_the_sign": "they agree", "spread_eV": 0.04, "spread_as_percent_of_the_mean_size": 13}}, "explaining_quantities": {"about": "These are for the first supercell, and the charges that came out stable, except those whose energy is only an estimate. Each functional relaxes from the last one's structure, and stops once it's predicted to gain under 8 meV more (16 in r²SCAN, after its first step), so distances may be a few hundredths of an Å off its own minimum, or still the last one's. One k-point can split bonds that should be equal, by as much as 6% for a soft centre in a narrow gap, and so a splitting of that size doesn't show a real distortion. A guest's move off its site may be false too. Orbitals are Kohn–Sham ones at the supercell's one k-point, which misses the band edges, and count from that functional's own valence-band top with no correction for the cell's charge, so they aren't transition levels. The nearest atoms needn't all be bonded.", "host_band_edges_on_r²SCAN+rVV10's_structure_with_the_mean_potentials_aligned": {"r²SCAN+rVV10": {"valence_band_top_eV": 0.0, "conduction_band_bottom_eV": 0.57}, "HSE06": {"valence_band_top_eV": -0.12, "conduction_band_bottom_eV": 0.6}}, "host_static_permittivity_in_r²SCAN_principal_values": [215.4, 215.4, 215.4], "r²SCAN+rVV10": {"moments_and_shares": "within VASP's atomic spheres", "nearest_atoms_of_the_replaced_atom_Å": {"Pb": [3.07, 3.07, 3.07, 3.07, 3.07, 3.07]}, "by_charge": {"+1": {"no_atom_moved_in_this_functional": true, "nearest_atoms_Å": {"Pb": [3.28, 3.28, 3.28, 3.28, 3.29, 3.29]}, "guest_off_its_site_Å": 0.01, "largest_move_of_a_host_atom_Å": 0.22, "the_cell's_moment_μB": 0, "highest_filled_orbital": {"eV": -0.37, "percent_on_the_guest": 1}, "lowest_empty_orbital": {"eV": 0.88, "percent_on_the_guest": 1}}}}, "HSE06": {"moments_and_shares": "Hirshfeld's and Voronoi's, in our DFT code", "nearest_atoms_of_the_replaced_atom_Å": {"Pb": [3.07, 3.07, 3.07, 3.07, 3.07, 3.07]}, "by_charge": {"+1": {"nearest_atoms_Å": {"Pb": [3.29, 3.29, 3.29, 3.29, 3.29, 3.3]}, "guest_off_its_site_Å": 0.0, "largest_move_of_a_host_atom_Å": 0.23, "the_cell's_moment_μB": 0, "highest_filled_orbital": {"eV": -0.42, "percent_on_the_guest": 1}, "lowest_empty_orbital": {"eV": 1.06, "percent_on_the_guest": 1}}}}, "DD-RSH-CAM": {"moments_and_shares": "Hirshfeld's and Voronoi's, in our DFT code", "nearest_atoms_of_the_replaced_atom_Å": {"Pb": [3.07, 3.07, 3.07, 3.07, 3.07, 3.07]}, "by_charge": {"+1": {"no_atom_moved_in_this_functional": true, "nearest_atoms_Å": {"Pb": [3.28, 3.28, 3.28, 3.28, 3.29, 3.29]}, "guest_off_its_site_Å": 0.01, "largest_move_of_a_host_atom_Å": 0.22, "the_cell's_moment_μB": 0, "highest_filled_orbital": {"eV": -0.44, "percent_on_the_guest": 2}, "lowest_empty_orbital": {"eV": 0.88, "percent_on_the_guest": 1}}}}}, "structure": {"host": {"relaxed_in": "r²SCAN+rVV10", "relaxed_by": "our DFT code", "cell": {"a": 6.141}, "sites": [["Pb", "4a", 0, 0, 0], ["Se", "4b", 0.5, 0.5, 0.5]], "starting_structure": "a measured one from the Crystallography Open Database"}, "defect_in_r²SCAN+rVV10": {"supercell_vectors_Å": [[9.211, 0.0, -9.211], [0.0, 9.211, -9.211], [9.211, 9.211, 0.0]], "the_16_nearest_atoms_from_the_guest_by_charge_Å": {"+1": [["Pb", -0.01, -3.28, -0.01], ["Pb", 0.01, 0.01, 3.28], ["Pb", 3.28, 0.0, 0.01], ["Pb", 0.0, 3.28, 0.0], ["Pb", -0.02, 0.0, -3.29], ["Pb", -3.29, 0.0, -0.02], ["Se", -3.05, 0.01, 3.05], ["Se", 3.05, 0.01, -3.05], ["Se", 0.01, -3.05, 3.06], ["Se", -3.06, -3.06, -0.01], ["Se", 3.07, -3.05, 0.0], ["Se", -0.01, -3.06, -3.07], ["Se", -3.06, 3.07, -0.01], ["Se", 0.0, 3.07, -3.07], ["Se", 3.07, 3.07, 0.01], ["Se", 0.01, 3.07, 3.06]]}}}, "notes": {"on all the methods": ["Charges from +1 to −1 were calculated, in a supercell of 54 atoms whose images lie 13.0 Å apart. There, at one mean-value k-point, away from Γ, VASP relaxed 13 defect structures with PBEsol, and then, with r²SCAN+rVV10, the best at each charge that the defect held. A relaxation stops, often at its first step in the second functional, once it is predicted to gain under 4 meV more in the first or 8 meV in the second (16 after its first step), and that gain is counted. One that runs out of steps may have up to 50 meV left. The size correction (after Kumagai and Oba) uses a static permittivity of over 200. Of the structures in PBEsol, 4 began from random distortions, at a charge of +1. Where PBEsol left other forms near the best there, the lowest few were relaxed in r²SCAN+rVV10 too. That stage found no clearly lower state that is counted.", "At a charge of −1 the extra electrons spread widely from each of the search's usual starting structures that settled in PBEsol, whose conduction band lies too low. So three distorted starting structures were relaxed again at a k-point where that band lies 0.86 eV higher. None gave a settled structure with those electrons localised in the gap. A DX centre isn't ruled out.", "Only the nearest neighbours are listed, so longer bonds may be left out.", "Every value leaves out spin–orbit coupling, which in r²SCAN+rVV10 narrows the host's gap by 0.54 eV (95%).", "The host was relaxed with its symmetry kept. On a coarser k-mesh that both codes took, VASP's gap with the supercell's PAW files differs from our DFT code's in HSE06 by +0.020 eV (+2.7%), and in DD-RSH-CAM by +0.061 eV (+11.4%). The conduction-band bottom is set by our DFT code's gap, so depths below it from VASP's cells would change by as much against VASP's own.", "DD-RSH-CAM's share of exact exchange comes from the electronic permittivity in r²SCAN, and wasn't made self-consistent. Fitted to the screening in the random-phase approximation on r²SCAN's bands, its inverse range is 1.19 Å⁻¹.", "Spin–orbit coupling closes the host's gap in r²SCAN, or nearly does, and may invert its bands, so that gap's change may understate how far the edges move.", "The search can still miss a lower structure. In 91 settled defects of a random sample, twelve further random starting structures at each charge that they held lowered the least energy at some Fermi level by over 0.1 eV in 11, in r²SCAN's first supercell. The median of those falls was 0.4 eV (17% of the gap), and the largest 1.9 eV. Counting unstable charges too, 27 of 424 states fell by over 0.1 eV. This record's values include no such further random structures.", "To scale any error here, 0.1 eV is 14% of this crystal's gap in HSE06. The tests and other runs of ours that the methods' notes cite mostly used earlier builds of the programs."], "on r²SCAN+rVV10": ["Aligned by the mean electrostatic potential, HSE06's valence-band top lies 0.12 eV below r²SCAN+rVV10's, and its conduction-band bottom 0.03 eV above r²SCAN+rVV10's, whose gap is 0.57 eV with the supercell's settings. Unless it is said below, a deep level stays put while those edges move, so its depth changes by that edge's shift.", "With r²SCAN+rVV10, VASP also relaxed the states that are stable or nearly so in a larger supercell, of 128 atoms whose images lie 17.4 Å apart, and corrected them likewise. That changed their energies by 0.00 eV at +1. In that cell they and the perfect crystal were last relaxed with four k-points in place of one, which by itself changed their energies by up to 0.01 eV. The results include those changes, while the structures are the first cell's. Any other charge takes the change of the nearest one that was repeated. Counting from the valence-band top, the first cell alone gave (+1/0) shallow, under 0.01 eV from the conduction-band bottom by a hydrogen-like model.", "The level (+1/0) is shallow: no deeper state of its electron was found by a search that began in PBEsol, and a hydrogen-like model with a calculated band mass of 0.17 free-electron masses binds it by under 0.01 eV.", "At a charge of +1, it has 6 Pb at 3.28 Å, where Se had 6 Pb at 3.07 Å.", "I₂ is taken as no richer than at 1000 K and 1 bar, and all else is at 0 K. With the Fermi level less than 0.29 eV above the valence-band top its energy is below zero, so it would form until it had pushed the Fermi level back.", "The chemical potentials rest on energies at 0 K in r²SCAN+rVV10, by our DFT code, of the elements, the host and any competing phases, each relaxed within its symmetry and searched for lower magnetic states in small cells. Those phases were picked from lists of known and predicted crystals by earlier calculations and learned potentials' estimates, so one may have been missed. Unmeasured cells that seem to be only the host with a little of the guest weren't counted."], "on HSE06": ["Our DFT code then relaxed the perfect cell and two of the defect's structures in HSE06, on the same lattice but without dispersion forces. The perfect cell's atoms hardly moved. The valence-band top is the perfect cell's highest level, moved by HSE06's step from its k-point to the true top, and the gap of 0.7 eV is HSE06's by our DFT code.", "At each structure's end our DFT code searched for a lower electronic state, with the net spin free. The atoms were held in that search, so it can miss a state that is lower only once they have moved. For the states that count it found none more than 0.03 eV lower.", "With r²SCAN+rVV10, VASP also relaxed the states that are stable or nearly so in a larger supercell, of 128 atoms whose images lie 17.4 Å apart, and corrected them likewise. That changed their energies by 0.00 eV at +1. In that cell they and the perfect crystal were last relaxed with four k-points in place of one, which by itself changed their energies by up to 0.01 eV. HSE06 wasn't run in that cell, and its energies at those charges are given the same changes. Any other charge takes the change of the nearest one that was repeated.", "As the Fermi level rises through the gap, the defect's charge goes from +1 to 0. (+1/0) is shallow: no deeper state of its electron was found, and a hydrogen-like model with a calculated band mass of 0.17 free-electron masses binds it by under 0.01 eV. No negative state was found to be stable in the gap.", "Counting from the valence-band top, the study from r²SCAN+rVV10's energies, in the same gap, has (+1/0) shallow, under 0.01 eV from the conduction-band bottom by a hydrogen-like model.", "At a charge of +1, it has 6 Pb at 3.29 Å, where Se had 6 Pb at 3.07 Å.", "In HSE06 some of the charge is in a band at a charge of 0, so that state is left out.", "The defect's own relaxation in HSE06 gained 0.00 eV at +1.", "These further numbers aren't settled. A state at a charge of 0 isn't counted, since some of the charge is in a band. If it is counted, then by HSE06's own states, at +1 and 0, (+1/0) lies 0.23 eV inside the conduction band. The energy of so spread an electron depends on the cell. At its one k-point, the perfect crystal's lowest empty level lies 0.36 eV above the conduction-band bottom, and the electron gains up to 0.08 eV by exchange with itself.", "A shallow level's depth isn't the hybrid's own, since the model takes the mass and permittivity that the study in r²SCAN used."], "on DD-RSH-CAM": ["Our DFT code then relaxed the perfect cell and two of the defect's structures in DD-RSH-CAM, on the same lattice but without dispersion forces. The perfect cell's atoms hardly moved. The valence-band top is the perfect cell's highest level, moved by DD-RSH-CAM's step from its k-point to the true top, and the gap of 0.5 eV is DD-RSH-CAM's by our DFT code. DD-RSH-CAM's share of exact exchange falls from 100% at short range to 6% at long range, which is the inverse of the crystal's electronic permittivity, and is half way between at 0.4 Å.", "At each structure's end our DFT code searched for a lower electronic state, with the net spin free. The atoms were held in that search, so it can miss a state that is lower only once they have moved. For the states that count it found none more than 0.03 eV lower.", "With r²SCAN+rVV10, VASP also relaxed the states that are stable or nearly so in a larger supercell, of 128 atoms whose images lie 17.4 Å apart, and corrected them likewise. That changed their energies by 0.00 eV at +1. In that cell they and the perfect crystal were last relaxed with four k-points in place of one, which by itself changed their energies by up to 0.01 eV. DD-RSH-CAM wasn't run in that cell, and its energies at those charges are given the same changes. Any other charge takes the change of the nearest one that was repeated.", "As the Fermi level rises through the gap, the defect's charge goes from +1 to 0. (+1/0) is shallow: no deeper state of its electron was found, and a hydrogen-like model with a calculated band mass of 0.17 free-electron masses binds it by under 0.01 eV. No negative state was found to be stable in the gap.", "Counting from the valence-band top, the study from r²SCAN+rVV10's energies, in HSE06's gap of 0.7 eV, has (+1/0) shallow, under 0.01 eV from the conduction-band bottom by a hydrogen-like model.", "At a charge of +1, it has 6 Pb at 3.28 Å, where Se had 6 Pb at 3.07 Å.", "In DD-RSH-CAM some of the charge is in a band at a charge of 0, so that state is left out.", "The defect's own relaxation in DD-RSH-CAM gained 0.00 eV at +1.", "These further numbers aren't settled. A state at a charge of 0 isn't counted, since some of the charge is in a band. If it is counted, then by DD-RSH-CAM's own states, at +1 and 0, (+1/0) lies 0.22 eV inside the conduction band. The energy of so spread an electron depends on the cell. At its one k-point, the perfect crystal's lowest empty level lies 0.36 eV above the conduction-band bottom, and the electron gains up to 0.10 eV by exchange with itself.", "A shallow level's depth isn't the hybrid's own, since the model takes the mass and permittivity that the study in r²SCAN used."]}, "run_times": ["HSE06 single point, with a search for lower states, in our DFT code (54 atoms): 208 s on 8 vCPUs (AMD EPYC).", "HSE06 relaxation, with a search for lower states, in our DFT code, 3 runs (54 atoms): 107 to 1,122 s each on 8 vCPUs (AMD EPYC, Intel Xeon).", "HSE06 band edges of the host in our DFT code (2 atoms): 6 s on 16 vCPUs (AMD EPYC).", "DD-RSH-CAM single point, with a search for lower states, in our DFT code (54 atoms): 393 s on 8 vCPUs (AMD EPYC).", "DD-RSH-CAM relaxation, with a search for lower states, in our DFT code, 3 runs (54 atoms): 129 to 1,665 s each on 8 vCPUs (AMD EPYC, Intel Xeon).", "DD-RSH-CAM band edges of the host in our DFT code (2 atoms): 6 s on 16 vCPUs (AMD EPYC).", "HSE06 single point of a reference in our DFT code, 2 runs (3 to 4 atoms): 17 s each on 8 vCPUs (AMD EPYC).", "r²SCAN+rVV10 single point, with a search for lower states, in our DFT code, 2 runs (54 atoms): 55 to 60 s each on 8 vCPUs (AMD EPYC).", "r²SCAN+rVV10 single point of a reference in our DFT code, 2 runs (3 to 4 atoms): 3 to 4 s each on 8 vCPUs (AMD EPYC)."]}